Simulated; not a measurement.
{"formula": "TbRhSb", "space_group": "Pnma", "property": "orbital make-up of the electronic states", "method": {"name": "r²SCAN, with Löwdin's projections of the states", "program": "our DFT code", "known_error": "In our tests on 61 crystals, our DFT code and VASP agreed within 0.05 eV on a centre and 1 point on a share nine times in ten, but another choice of orbitals often changes a share by 10 to 60% of itself, and typically moves a centre by 0.1 eV, or by 0.3 for an early metal's d and 0.7 for a metal's p."}, "notes": ["Our DFT code projects the states on free atoms' orbitals, made orthogonal by Löwdin's method, and our own script averages over energy, so counts and shares are approximate.", "A shell's centre is the mean energy of the middle 80% of its filled states, over all its element's atoms, and its marks are the means around their 10% and 90% points. Its count includes its share of the bonds, so a formally empty shell has one too.", "Energies are from the Fermi level, and states are counted down to −12 eV, or −17 for Tb 5d, Sb 5s and Sb 5p. A shell may have gaps between its marks, so its centre is a mean and needn't be a level. Weight in a distant band can pull a mark far out, and the centre too.", "Densities of states are of both spins, and are converged to about 5%, except beside narrow peaks and in dips. Those at the Fermi level are averaged over about 0.1 eV, so beside a steep edge they take in its tail.", "The rest of the states lies in shells that aren't named, such as most elements' outer s, or in no orbital, as between the atoms. Most metals' empty p shells aren't projected on, so their neighbours' counts and shares take in part of that weight.", "The d shell of Tb is wide enough to take in part of the neighbours' states, so its weight in the filled states and at the Fermi level can be too high.", "These states are calculated without spin–orbit coupling, which would split Sb 5p.", "The remaining notes are on the crystal's structure and ground state.", "Tb is calculated as trivalent, with its 4f electrons held in the core, so their moment and levels are left out. Its PAW file is pslibrary's, regenerated with an added f projector that was set by agreement with VASP.", "The ground state's values with spin–orbit coupling are our DFT code's without it, plus the changes that VASP finds in r²SCAN, since our DFT code can't add it with our PAW files that hold 4f electrons in the core."], "caution": "The crystal's structure or ground state is in some doubt; see the notes after the results.", "structure": {"cell": {"a": 7.183, "b": 4.54, "c": 7.821}, "sites": [["Tb", "4c", 0.0096, 0.25, 0.2022], ["Rh", "4c", 0.3052, 0.25, 0.9173], ["Sb", "4c", 0.1941, 0.25, 0.5912]], "relaxed_in": "r²SCAN", "starting_structure": "a calculated one from the Materials Project"}, "values": {"filled_shells": {"Tb 5d": {"electrons_per_atom": 2.2, "centre_eV": -2.55, "lower_mark_eV": null, "upper_mark_eV": -0.4}, "Rh 4d": {"electrons_per_atom": 8.5, "centre_eV": -2.39, "lower_mark_eV": -4.2, "upper_mark_eV": -1.0}, "Sb 5s": {"electrons_per_atom": 1.4, "centre_eV": -10.2, "lower_mark_eV": -10.8, "upper_mark_eV": -7.3}, "Sb 5p": {"electrons_per_atom": 3.5, "centre_eV": -3.61, "lower_mark_eV": -5.2, "upper_mark_eV": -0.8}}, "states_at_the_fermi_level_per_eV_per_atom": 0.47, "mean_states_per_eV_per_atom_in_ranges_from_the_fermi_level": {"−1.5 to 0 eV": 0.73, "−0.3 to 0 eV": 0.56, "0 to 0.3 eV": 0.41, "0 to 1.5 eV": 0.46}, "shares_at_the_fermi_level_percent": {"Rh 4d": 38, "Tb 5d": 31, "Sb 5p": 23, "Sb 5s": 2, "the rest": 7}, "states_at_the_fermi_level_per_eV_per_atom_of_its_element": {"Tb 5d": 0.44, "Rh 4d": 0.54, "Sb 5s": 0.022, "Sb 5p": 0.32}}, "ground_state": {"method": "r²SCAN", "program": "our DFT code", "energy_above_hull_meV_per_atom": 0, "magnetic_order_without_4f_moments": "none"}, "notes_on_the_results": {"notes": ["Part of Tb 5d lies far down, among the s bands, which pull its lower mark down to −7.3 eV, so that isn't given as a value.", "Within 1.5 eV of the Fermi level the density of states, per eV and atom and averaged over about 0.1 eV, is highest (1.02) at +1.10 eV. It stays above half of that from +0.98 to +1.38 eV. Within 1.5 eV of the Fermi level it is lowest (0.24) at +0.80 eV.", "The remaining notes are on the crystal's structure and ground state.", "Learned potentials relaxed some other structures of this formula and put them higher, and DFT didn't calculate them, so one may still be lower."]}, "run_times": {"this_property": ["Our DFT code, r²SCAN single point with density of states (12 atoms, 200 k-points, 1,215-point k-mesh for the density of states): 41 s on 16 vCPUs (AMD EPYC)."]}}